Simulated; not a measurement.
{"material": "amorphous In₀.₈Nb₀.₂O₁.₇ on Si", "family": "amorphous insulators on silicon, germanium and other cubic channels", "design": {"channel": "Si", "host": "In", "guest": "Nb", "share": 0.2, "nitrogen": 0}, "what": "one periodic stack of amorphous In₀.₈Nb₀.₂O₁.₇ and Si(001), with two interfaces", "formula": "In37Nb9O94Si88", "method": "A stack is periodic, with two abrupt interfaces on Si(001), and has no native oxide, interlayer, hydrogen or fixed charge. The insulator has just enough extra anions to take the electrons of the faces' cut bonds. The insulator was melted and quenched between the faces by the learned potential PET-MAD, with every mass set to 25 u, under restraints that keep the channel whole, its back bonds free of anions, the anions apart and the film unpolarised. Then r²SCAN relaxed it for up to about eight steps at one k-point, with the channel's inner planes held, and lined up the two sides by the potentials at their atoms. The insulator's edges are medians over 6 cells of the glass alone, which PET-MAD quenched and r²SCAN relaxed. They are from PBE0 with 1/ε∞ of exact exchange, in one snapshot of PET-MAD's zero-point and 300 K vibrations. The channel's edges are HSE06's at r²SCAN's lattice, with the valence edge raised as spin–orbit coupling raises r²SCAN's. The code is our DFT code, but for the channel's lattice and spin–orbit shift and the glass's ε∞, which are VASP's.", "check_against_measurements": {"summary": "This method failed its check, against internal photoemission from one group on 12 channels and photoemission from seven groups on silicon. Between channels, a change in the insulator's conduction edge over the channel's valence edge was 0.68 eV off (root mean square), where 0.5 was allowed and predicting no change gives 0.70. A change of insulator was 0.69 eV off for electrons, against 0.64, and 0.87 for holes, against 0.92. Without silica, both were about twice as far off as predicting no change. Against internal photoemission, the conduction edges of insulators other than silica lay 0.5 eV too low on silicon, on average, and 0.5 eV too high on germanium. Barriers for holes were 0.7 eV too high on average, and Al₂O₃'s and HfO₂'s on silicon 0.9 to 2.3 eV too high. Nine of the alloy channels weren't compared, SiGe among them. The channel's gap, which the barrier for electrons subtracts, is unchecked, as are the density, the permittivity and the bonds.", "properties": {}}, "caveats": ["The potential feels no long-range field, and it sets where the ions near the interface end up, and so the interface's dipole. Melting eight pairs again in r²SCAN moved their mean barriers by up to 0.7 eV, and the standard errors leave that out.", "A stack has a gap if r²SCAN gives it over 0.3 eV at its one k-point. The others are averaged in, and the mean is unsound if they are the majority.", "By our own rule, a cell is partly crystallised if its cations' strongest Bragg peak is over half a perfect crystal's. Glassy ones have 0.15 to 0.4 of it, and some lie between.", "The hybrid's gaps of these glasses can miss those of real films by about 2 eV either way. Silica's is 9.9 eV against a measured 8.9 (Afanas'ev and Stesmans, 2000)."], "this_stack": {"electron_barrier_ev": null, "hole_barrier_ev": null, "r2scan_gap_at_one_k_point_ev": 0.077}, "mean_of_all_stacks": {"electron_barrier_ev": null, "hole_barrier_ev": null, "percent_with_a_gap": 20.0}, "partly_crystallised": false, "strongest_bragg_peak_of_the_cations": 0.282, "mean_atom_of_the_channel_faces": {"bonds_to_insulator_anions": 2.125, "bonds_to_insulator_cations": 0.0, "bonds_along_the_face": 0.0, "share_with_under_four_bonds": 0.0}, "largest_force_left_ev_angstrom": 1.125, "quench_ps": 14.7, "structure_from_learned_potential": {"lattice_angstrom": [[10.88, 0.0, 0.0], [0.0, 10.88, 0.0], [0.0, 0.0, 32.082]], "sites_fractional": [["Si", 0.0135, 0.0197, 0.4267], ["Si", 0.2264, 0.2216, 0.4229], ["Si", 0.0233, 0.5086, 0.4207], ["Si", 0.2224, 0.724, 0.4286], ["Si", 0.525, 0.014, 0.4233], ["Si", 0.7296, 0.228, 0.4235], ["Si", 0.5173, 0.5259, 0.4283], ["Si", 0.7301, 0.7283, 0.4202], ["Si", 0.1307, 0.3694, 0.3791], ["Si", 0.3749, 0.1178, 0.3822], ["Si", 0.1221, 0.8732, 0.3854], ["Si", 0.373, 0.6273, 0.3846], ["Si", 0.6182, 0.3753, 0.3847], ["Si", 0.8755, 0.1248, 0.382], ["Si", 0.6273, 0.8752, 0.3792], ["Si", 0.877, 0.6194, 0.381], ["Si", 0.9983, 0.2501, 0.3387], ["Si", 0.2487, 0.9942, 0.3404], ["Si", 0.9993, 0.7509, 0.3401], ["Si", 0.2543, 0.5007, 0.3394], ["Si", 0.4964, 0.2497, 0.3404], ["Si", 0.7531, 0.0005, 0.3385], ["Si", 0.4964, 0.75, 0.3396], ["Si", 0.7471, 0.4956, 0.3401], ["Si", 0.125, 0.125, 0.2967], ["Si", 0.375, 0.375, 0.2967], ["Si", 0.125, 0.625, 0.2967], ["Si", 0.375, 0.875, 0.2967], ["Si", 0.625, 0.125, 0.2967], ["Si", 0.875, 0.375, 0.2967], ["Si", 0.625, 0.625, 0.2967], ["Si", 0.875, 0.875, 0.2967], ["Si", 0.0, 0.0, 0.2543], ["Si", 0.25, 0.25, 0.2543], ["Si", 0.0, 0.5, 0.2543], ["Si", 0.25, 0.75, 0.2543], ["Si", 0.5, 0.0, 0.2543], ["Si", 0.75, 0.25, 0.2543], ["Si", 0.5, 0.5, 0.2543], ["Si", 0.75, 0.75, 0.2543], ["Si", 0.125, 0.375, 0.2119], ["Si", 0.375, 0.125, 0.2119], ["Si", 0.125, 0.875, 0.2119], ["Si", 0.375, 0.625, 0.2119], ["Si", 0.625, 0.375, 0.2119], ["Si", 0.875, 0.125, 0.2119], ["Si", 0.625, 0.875, 0.2119], ["Si", 0.875, 0.625, 0.2119], ["Si", 0.0, 0.25, 0.1696], ["Si", 0.25, 0.0, 0.1696], ["Si", 0.0, 0.75, 0.1696], ["Si", 0.25, 0.5, 0.1696], ["Si", 0.5, 0.25, 0.1696], ["Si", 0.75, 0.0, 0.1696], ["Si", 0.5, 0.75, 0.1696], ["Si", 0.75, 0.5, 0.1696], ["Si", 0.125, 0.125, 0.1272], ["Si", 0.375, 0.375, 0.1272], ["Si", 0.125, 0.625, 0.1272], ["Si", 0.375, 0.875, 0.1272], ["Si", 0.625, 0.125, 0.1272], ["Si", 0.875, 0.375, 0.1272], ["Si", 0.625, 0.625, 0.1272], ["Si", 0.875, 0.875, 0.1272], ["Si", 0.9948, 0.0034, 0.0838], ["Si", 0.2479, 0.2523, 0.0839], ["Si", 0.9997, 0.4972, 0.0836], ["Si", 0.2529, 0.7491, 0.0875], ["Si", 0.5042, 0.9987, 0.0858], ["Si", 0.7476, 0.2494, 0.0821], ["Si", 0.5042, 0.4943, 0.0812], ["Si", 0.753, 0.7465, 0.0834], ["Si", 0.1191, 0.3679, 0.0392], ["Si", 0.373, 0.1199, 0.0466], ["Si", 0.1274, 0.8723, 0.047], ["Si", 0.3762, 0.631, 0.0436], ["Si", 0.621, 0.3624, 0.0339], ["Si", 0.8731, 0.1276, 0.0394], ["Si", 0.6286, 0.875, 0.0426], ["Si", 0.8797, 0.6237, 0.0398], ["Si", 0.0175, 0.304, 0.9744], ["Si", 0.2677, 0.9784, 0.0061], ["Si", 0.0285, 0.7391, 0.0001], ["Si", 0.2279, 0.5278, 0.0045], ["Si", 0.5564, 0.2331, 0.9705], ["Si", 0.7258, 0.0207, 0.9982], ["Si", 0.4782, 0.7776, 0.0002], ["Si", 0.7789, 0.4754, 0.9964], ["In", 0.369, 0.6182, 0.514], ["O", 0.0394, 0.0369, 0.6949], ["O", 0.0491, 0.5914, 0.6226], ["O", 0.7371, 0.0174, 0.5195], ["O", 0.9215, 0.8412, 0.6329], ["O", 0.9158, 0.9056, 0.8732], ["O", 0.429, 0.0002, 0.5888], ["O", 0.8645, 0.1642, 0.8694], ["In", 0.3523, 0.9768, 0.7603], ["O", 0.0973, 0.2946, 0.8134], ["In", 0.865, 0.7194, 0.875], ["O", 0.2043, 0.5549, 0.8896], ["O", 0.6435, 0.3063, 0.7076], ["Nb", 0.2955, 0.421, 0.9105], ["O", 0.7282, 0.6109, 0.6092], ["In", 0.6193, 0.9054, 0.9161], ["O", 0.0856, 0.2968, 0.6516], ["O", 0.2426, 0.7628, 0.8447], ["O", 0.2843, 0.4535, 0.5346], ["O", 0.9688, 0.2927, 0.7317], ["O", 0.1296, 0.0444, 0.8873], ["O", 0.2802, 0.1561, 0.7436], ["Nb", 0.0338, 0.4116, 0.772], ["In", 0.8852, 0.405, 0.512], ["O", 0.5962, 0.0946, 0.9877], ["In", 0.7989, 0.2113, 0.7277], ["O", 0.2877, 0.2824, 0.4623], ["O", 0.2653, 0.757, 0.4768], ["O", 0.6636, 0.4668, 0.8674], ["O", 0.1199, 0.1222, 0.4368], ["In", 0.3128, 0.0958, 0.9185], ["O", 0.811, 0.8917, 0.771], ["In", 0.164, 0.8323, 0.532], ["O", 0.5152, 0.2484, 0.8457], ["O", 0.7565, 0.7896, 0.5521], ["O", 0.0063, 0.0254, 0.8073], ["O", 0.0828, 0.087, 0.6061], ["O", 0.627, 0.1211, 0.4369], ["O", 0.7927, 0.6842, 0.8163], ["O", 0.4911, 0.1572, 0.5202], ["In", 0.1823, 0.1755, 0.6893], ["O", 0.6611, 0.2691, 0.938], ["O", 0.8972, 0.484, 0.7855], ["O", 0.1233, 0.626, 0.9849], ["O", 0.6842, 0.9844, 0.8551], ["O", 0.2577, 0.9981, 0.5313], ["O", 0.6275, 0.6835, 0.7453], ["O", 0.4594, 0.4624, 0.9051], ["O", 0.8672, 0.3601, 0.6365], ["O", 0.9516, 0.5563, 0.544], ["In", 0.9024, 0.6939, 0.5888], ["In", 0.0171, 0.548, 0.9104], ["O", 0.372, 0.8805, 0.9894], ["O", 0.7476, 0.0462, 0.6999], ["O", 0.4612, 0.9953, 0.8966], ["In", 0.7946, 0.9782, 0.6414], ["O", 0.9737, 0.4295, 0.4586], ["O", 0.417, 0.2304, 0.9532], ["In", 0.5935, 0.5906, 0.9164], ["O", 0.2829, 0.0395, 0.6527], ["Nb", 0.5213, 0.4154, 0.8318], ["In", 0.6598, 0.49, 0.7271], ["In", 0.0934, 0.8957, 0.6549], ["O", 0.4653, 0.4978, 0.4745], ["O", 0.5374, 0.7458, 0.9546], ["Nb", 0.9779, 0.23, 0.6081], ["In", 0.1231, 0.4936, 0.5677], ["In", 0.6003, 0.7436, 0.5916], ["O", 0.3283, 0.4334, 0.8432], ["O", 0.7773, 0.1329, 0.7872], ["O", 0.1194, 0.6159, 0.4359], ["O", 0.3667, 0.2793, 0.6758], ["In", 0.2842, 0.2522, 0.8108], ["In", 0.1617, 0.936, 0.8344], ["Nb", 0.4152, 0.4214, 0.6486], ["In", 0.5131, 0.0558, 0.8353], ["O", 0.1948, 0.8694, 0.6001], ["O", 0.2495, 0.2579, 0.8871], ["In", 0.9934, 0.9442, 0.749], ["O", 0.6314, 0.8956, 0.6303], ["O", 0.2839, 0.4986, 0.6248], ["In", 0.7173, 0.4252, 0.6053], ["In", 0.7719, 0.3324, 0.8937], ["O", 0.517, 0.8842, 0.797], ["In", 0.4543, 0.9567, 0.5246], ["O", 0.7806, 0.7862, 0.4637], ["O", 0.7347, 0.5387, 0.9537], ["O", 0.8254, 0.5529, 0.7045], ["O", 0.9537, 0.9677, 0.4692], ["O", 0.6285, 0.626, 0.434], ["O", 0.8382, 0.1313, 0.6062], ["In", 0.1611, 0.6877, 0.7385], ["Nb", 0.2884, 0.6123, 0.824], ["O", 0.3372, 0.6634, 0.764], ["In", 0.0522, 0.2355, 0.8789], ["O", 0.4455, 0.7311, 0.6404], ["O", 0.4805, 0.9364, 0.4627], ["O", 0.532, 0.39, 0.6087], ["O", 0.1051, 0.3871, 0.9423], ["In", 0.6097, 0.7277, 0.8159], ["O", 0.4711, 0.6069, 0.8331], ["O", 0.1973, 0.0322, 0.9658], ["O", 0.8879, 0.3808, 0.979], ["O", 0.1026, 0.5017, 0.7221], ["O", 0.7718, 0.9677, 0.9525], ["O", 0.4714, 0.8981, 0.7126], ["In", 0.456, 0.7026, 0.7121], ["In", 0.8378, 0.6855, 0.7542], ["Nb", 0.8371, 0.0373, 0.8313], ["O", 0.9909, 0.7628, 0.7268], ["O", 0.6652, 0.7428, 0.8839], ["O", 0.7387, 0.346, 0.5475], ["O", 0.2222, 0.6658, 0.557], ["O", 0.4748, 0.7626, 0.542], ["O", 0.7761, 0.2736, 0.4696], ["In", 0.6442, 0.9537, 0.7472], ["O", 0.2834, 0.223, 0.5781], ["In", 0.9871, 0.9849, 0.9311], ["O", 0.9922, 0.1809, 0.9455], ["Nb", 0.2569, 0.0621, 0.5898], ["O", 0.0146, 0.3155, 0.5588], ["In", 0.4696, 0.2503, 0.7326], ["Nb", 0.8344, 0.8819, 0.5091], ["In", 0.6721, 0.1928, 0.5174], ["O", 0.2222, 0.7648, 0.6816], ["O", 0.3158, 0.0607, 0.8226], ["O", 0.9893, 0.815, 0.9593], ["In", 0.3553, 0.2879, 0.5205], ["In", 0.9813, 0.4778, 0.6722], ["O", 0.1835, 0.884, 0.7678], ["O", 0.1422, 0.555, 0.7985], ["O", 0.9803, 0.8299, 0.5391], ["O", 0.5216, 0.0957, 0.765], ["In", 0.4496, 0.9301, 0.6484], ["O", 0.4875, 0.5179, 0.6916], ["O", 0.4035, 0.3628, 0.7773], ["O", 0.3149, 0.4788, 0.9673], ["O", 0.6252, 0.4338, 0.7872], ["In", 0.2581, 0.6932, 0.6217], ["O", 0.9431, 0.3934, 0.88]]}, "structure_after_r2scan": {"lattice_angstrom": [[10.88, 0.0, 0.0], [0.0, 10.88, 0.0], [0.0, 0.0, 32.082]], "sites_fractional": [["Si", 0.0289, 0.0133, 0.4277], ["Si", 0.2299, 0.2253, 0.4228], ["Si", 0.0254, 0.5106, 0.4218], ["Si", 0.2246, 0.7264, 0.4234], ["Si", 0.528, 0.0177, 0.4247], ["Si", 0.7306, 0.2344, 0.4225], ["Si", 0.5195, 0.533, 0.4295], ["Si", 0.7305, 0.7336, 0.4201], ["Si", 0.1294, 0.3699, 0.3797], ["Si", 0.3775, 0.1198, 0.3831], ["Si", 0.1254, 0.8748, 0.3821], ["Si", 0.3772, 0.6268, 0.3835], ["Si", 0.6182, 0.3797, 0.3847], ["Si", 0.8789, 0.1207, 0.3854], ["Si", 0.6262, 0.8776, 0.3796], ["Si", 0.8769, 0.6209, 0.3824], ["Si", 0.9975, 0.2479, 0.3396], ["Si", 0.2525, 0.9982, 0.3395], ["Si", 0.9982, 0.7499, 0.3396], ["Si", 0.2539, 0.4998, 0.3394], ["Si", 0.4979, 0.2513, 0.3405], ["Si", 0.7548, 0.0018, 0.3393], ["Si", 0.4979, 0.7518, 0.3391], ["Si", 0.7483, 0.4981, 0.3402], ["Si", 0.125, 0.125, 0.2967], ["Si", 0.375, 0.375, 0.2967], ["Si", 0.125, 0.625, 0.2967], ["Si", 0.375, 0.875, 0.2967], ["Si", 0.625, 0.125, 0.2967], ["Si", 0.875, 0.375, 0.2967], ["Si", 0.625, 0.625, 0.2967], ["Si", 0.875, 0.875, 0.2967], ["Si", 0.0, 0.0, 0.2543], ["Si", 0.25, 0.25, 0.2543], ["Si", 0.0, 0.5, 0.2543], ["Si", 0.25, 0.75, 0.2543], ["Si", 0.5, 0.0, 0.2543], ["Si", 0.75, 0.25, 0.2543], ["Si", 0.5, 0.5, 0.2543], ["Si", 0.75, 0.75, 0.2543], ["Si", 0.125, 0.375, 0.2119], ["Si", 0.375, 0.125, 0.2119], ["Si", 0.125, 0.875, 0.2119], ["Si", 0.375, 0.625, 0.2119], ["Si", 0.625, 0.375, 0.2119], ["Si", 0.875, 0.125, 0.2119], ["Si", 0.625, 0.875, 0.2119], ["Si", 0.875, 0.625, 0.2119], ["Si", 0.0, 0.25, 0.1696], ["Si", 0.25, 0.0, 0.1696], ["Si", 0.0, 0.75, 0.1696], ["Si", 0.25, 0.5, 0.1696], ["Si", 0.5, 0.25, 0.1696], ["Si", 0.75, 0.0, 0.1696], ["Si", 0.5, 0.75, 0.1696], ["Si", 0.75, 0.5, 0.1696], ["Si", 0.125, 0.125, 0.1272], ["Si", 0.375, 0.375, 0.1272], ["Si", 0.125, 0.625, 0.1272], ["Si", 0.375, 0.875, 0.1272], ["Si", 0.625, 0.125, 0.1272], ["Si", 0.875, 0.375, 0.1272], ["Si", 0.625, 0.625, 0.1272], ["Si", 0.875, 0.875, 0.1272], ["Si", 0.9926, 0.005, 0.0854], ["Si", 0.2474, 0.2548, 0.0817], ["Si", 0.9957, 0.501, 0.0839], ["Si", 0.2544, 0.7478, 0.0881], ["Si", 0.5, 0.0085, 0.0829], ["Si", 0.7545, 0.2455, 0.0834], ["Si", 0.503, 0.4965, 0.0832], ["Si", 0.751, 0.7474, 0.0842], ["Si", 0.1156, 0.3754, 0.0399], ["Si", 0.3661, 0.1317, 0.0354], ["Si", 0.1206, 0.8688, 0.0506], ["Si", 0.3806, 0.6326, 0.044], ["Si", 0.6264, 0.367, 0.0397], ["Si", 0.8901, 0.1352, 0.0386], ["Si", 0.6279, 0.8771, 0.0441], ["Si", 0.8758, 0.627, 0.0391], ["Si", 0.0086, 0.3178, 0.9775], ["Si", 0.2533, 0.9714, 0.0084], ["Si", 0.0289, 0.741, 0.0023], ["Si", 0.2277, 0.5317, 0.008], ["Si", 0.5579, 0.2354, 0.9842], ["Si", 0.7398, 0.018, 0.0042], ["Si", 0.4757, 0.7859, 0.0033], ["Si", 0.7688, 0.4797, 0.9992], ["In", 0.3511, 0.6298, 0.5118], ["O", 0.0334, 0.0283, 0.6925], ["O", 0.0275, 0.606, 0.6265], ["O", 0.7818, 0.0552, 0.5133], ["O", 0.9023, 0.8423, 0.6381], ["O", 0.8993, 0.9247, 0.8797], ["O", 0.4163, 0.997, 0.5889], ["O", 0.8506, 0.1852, 0.8739], ["In", 0.342, 0.0044, 0.7617], ["O", 0.082, 0.3204, 0.8199], ["In", 0.849, 0.7369, 0.872], ["O", 0.1872, 0.5774, 0.8907], ["O", 0.6134, 0.336, 0.7106], ["Nb", 0.2783, 0.4433, 0.9124], ["O", 0.7164, 0.6331, 0.6049], ["In", 0.613, 0.9218, 0.921], ["O", 0.0516, 0.3153, 0.6617], ["O", 0.2336, 0.7855, 0.8479], ["O", 0.2714, 0.4691, 0.5362], ["O", 0.9179, 0.3172, 0.7471], ["O", 0.1164, 0.0611, 0.8884], ["O", 0.2574, 0.1783, 0.7426], ["Nb", 0.0036, 0.4372, 0.7787], ["In", 0.8827, 0.4135, 0.513], ["O", 0.6159, 0.1, 0.9936], ["In", 0.7524, 0.2342, 0.7381], ["O", 0.291, 0.2913, 0.4617], ["O", 0.2656, 0.7701, 0.4714], ["O", 0.6494, 0.4815, 0.8711], ["O", 0.1288, 0.1215, 0.4384], ["In", 0.2912, 0.0981, 0.921], ["O", 0.8025, 0.9011, 0.7421], ["In", 0.1304, 0.848, 0.5149], ["O", 0.508, 0.2684, 0.8478], ["O", 0.7196, 0.8242, 0.5458], ["O", 0.9815, 0.0227, 0.8099], ["O", 0.0888, 0.126, 0.6154], ["O", 0.6271, 0.129, 0.4386], ["O", 0.7817, 0.7672, 0.8123], ["O", 0.4855, 0.1675, 0.5211], ["In", 0.167, 0.1773, 0.6848], ["O", 0.6062, 0.2781, 0.9395], ["O", 0.886, 0.5419, 0.7917], ["O", 0.1303, 0.6343, 0.9876], ["O", 0.6678, 0.0052, 0.8629], ["O", 0.2389, 0.9929, 0.5347], ["O", 0.6009, 0.7037, 0.7479], ["O", 0.4423, 0.4846, 0.9078], ["O", 0.8468, 0.3838, 0.6354], ["O", 0.9379, 0.5719, 0.5448], ["In", 0.8931, 0.7073, 0.5904], ["In", 0.9976, 0.5669, 0.9092], ["O", 0.3657, 0.8834, 0.9915], ["O", 0.7031, 0.0921, 0.6984], ["O", 0.4512, 0.0179, 0.9019], ["In", 0.8034, 0.9963, 0.6537], ["O", 0.9865, 0.4375, 0.4627], ["O", 0.4049, 0.1979, 0.9858], ["In", 0.5809, 0.6094, 0.9179], ["O", 0.3048, 0.0745, 0.6529], ["Nb", 0.5118, 0.4331, 0.8342], ["In", 0.6301, 0.5175, 0.7293], ["In", 0.0758, 0.8482, 0.6646], ["O", 0.4594, 0.5098, 0.4755], ["O", 0.5363, 0.7606, 0.9569], ["Nb", 0.9617, 0.2528, 0.6121], ["In", 0.1127, 0.5211, 0.5702], ["In", 0.5938, 0.7751, 0.5932], ["O", 0.316, 0.4469, 0.8459], ["O", 0.75, 0.1124, 0.7906], ["O", 0.1221, 0.6208, 0.435], ["O", 0.3351, 0.3195, 0.6751], ["In", 0.2665, 0.2778, 0.8091], ["In", 0.1526, 0.9576, 0.8351], ["Nb", 0.3957, 0.4559, 0.6477], ["In", 0.5005, 0.0784, 0.8394], ["O", 0.1764, 0.8889, 0.6112], ["O", 0.2439, 0.274, 0.8983], ["In", 0.9882, 0.9577, 0.75], ["O", 0.6422, 0.9302, 0.6288], ["O", 0.2777, 0.5456, 0.6202], ["In", 0.7017, 0.447, 0.6011], ["In", 0.7494, 0.3592, 0.9085], ["O", 0.5073, 0.9147, 0.8004], ["In", 0.4326, 0.9681, 0.5248], ["O", 0.7859, 0.8073, 0.4603], ["O", 0.7162, 0.5276, 0.9541], ["O", 0.8028, 0.5698, 0.7066], ["O", 0.9998, 0.9415, 0.4722], ["O", 0.632, 0.6319, 0.4376], ["O", 0.8395, 0.1386, 0.6111], ["In", 0.1577, 0.682, 0.743], ["Nb", 0.2777, 0.6323, 0.8289], ["O", 0.3304, 0.6798, 0.7707], ["In", 0.0383, 0.2592, 0.8839], ["O", 0.4534, 0.77, 0.6418], ["O", 0.4912, 0.942, 0.4661], ["O", 0.5184, 0.4151, 0.6112], ["O", 0.0813, 0.4129, 0.9431], ["In", 0.5911, 0.7487, 0.8162], ["O", 0.4599, 0.6261, 0.8381], ["O", 0.1815, 0.0219, 0.967], ["O", 0.8673, 0.3765, 0.9791], ["O", 0.077, 0.5048, 0.7277], ["O", 0.7764, 0.9708, 0.9563], ["O", 0.4617, 0.9246, 0.7148], ["In", 0.4271, 0.733, 0.7113], ["In", 0.8222, 0.7108, 0.7505], ["Nb", 0.8252, 0.0509, 0.8416], ["O", 0.9994, 0.7703, 0.7261], ["O", 0.6542, 0.7588, 0.8846], ["O", 0.7302, 0.354, 0.5466], ["O", 0.1951, 0.6961, 0.5512], ["O", 0.4412, 0.7657, 0.5505], ["O", 0.7716, 0.2932, 0.4676], ["In", 0.6317, 0.9808, 0.7497], ["O", 0.278, 0.2201, 0.5739], ["In", 0.9851, 0.9944, 0.9377], ["O", 0.9977, 0.1947, 0.9473], ["Nb", 0.2434, 0.0652, 0.5928], ["O", 0.0063, 0.3356, 0.5628], ["In", 0.4386, 0.2728, 0.73], ["Nb", 0.828, 0.8951, 0.5094], ["In", 0.6644, 0.2034, 0.5126], ["O", 0.2368, 0.7486, 0.6872], ["O", 0.3032, 0.0903, 0.8248], ["O", 0.9923, 0.817, 0.961], ["In", 0.3473, 0.3032, 0.5207], ["In", 0.9581, 0.4945, 0.6751], ["O", 0.1771, 0.9086, 0.7704], ["O", 0.1326, 0.5731, 0.8024], ["O", 0.9609, 0.84, 0.5448], ["O", 0.5031, 0.1261, 0.7655], ["In", 0.4717, 0.9747, 0.6511], ["O", 0.4646, 0.5484, 0.6913], ["O", 0.3951, 0.3848, 0.7788], ["O", 0.3053, 0.4664, 0.9705], ["O", 0.6204, 0.4582, 0.7907], ["In", 0.2932, 0.7412, 0.6073], ["O", 0.9151, 0.41, 0.8831]]}, "definitions": "The barrier for holes is the channel's valence edge less the insulator's, and that for electrons is the insulator's conduction edge less the channel's. By our own rule, the glass's valence edge passes over one filled level for every 20 anions, which in oxides usually puts it 0.2 to 0.7 eV under the highest, and with nitrogen can put it further. Its conduction edge passes over up to as many empty levels that are spread over fewer than ten atoms.", "notes_on_the_results": {"why_null": "Most of this design's stacks have no gap, so charge can cross their interfaces and pin the line-up. The mean barriers are left null, as are those of each stack with no gap."}, "run_times": ["r²SCAN and HSE06 on the channel's crystal in our DFT code (8 atoms): 26 s on 16 vCPUs (Intel Xeon).", "melt, quench and vibrations of the glass with PET-MAD, 6 runs (108 atoms): 2,076 to 2,560 s each on 4 vCPUs (AMD EPYC).", "r²SCAN relaxation of the glass in our DFT code, 6 runs (108 atoms): 312 to 765 s each on 16 vCPUs (AMD EPYC, Intel Xeon).", "levels of the glass in our DFT code, once with HSE06 and twice with dielectric-dependent PBE0, 6 runs (108 atoms): 258 to 495 s each on 16 vCPUs (AMD EPYC).", "melt and quench of the insulator on the channel with PET-MAD, 10 runs (228 atoms): 718 to 1,462 s each on 16 vCPUs (AMD EPYC, Intel Xeon).", "r²SCAN relaxation of the stack in our DFT code, 10 runs (228 atoms): 144 to 581 s each on 16 vCPUs (AMD EPYC, Intel Xeon)."]}